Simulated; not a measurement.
{"material": "amorphous Hf₀.₉Be₀.₁O₁.₉ on 4H-SiC", "family": "amorphous insulators on GaN and silicon carbide", "design": {"channel": "4H-SiC", "host": "Hf", "guest": "Be", "share": 0.1, "nitrogen": 0}, "what": "one periodic stack of amorphous Hf₀.₉Be₀.₁O₁.₉ and 4H-SiC(0001), with two interfaces", "formula": "Be3Hf29C120H24O73Si120", "method": "Quenched from the melt with the learned potential PET-MAD, and partly relaxed in r²SCAN with the channel's inner planes held. The barriers use this stack's line-up, HSE06 edges for the channel, and dielectric-dependent PBE0 edges for the vibrating glass. The channel is two mirrored halves, whose backs are capped with hydrogen and face each other across a gap.", "check_against_measurements": {"summary": "Barriers for holes were compared with 18 photoemission values from three groups, mostly of simple oxides on GaN. A change of insulator within one group's values was 0.63 eV off, against 1.03 eV for predicting no change, but among the metal oxides alone it was hardly better than predicting no change. Barriers for electrons failed the same check (1.6 eV off, no better than no change), and oxynitrides, the interface's own dipole and the other properties are unchecked.", "properties": {"barrier for holes": {"bar": "missed, with an error in a change of 0.63 eV, where 0.5 was allowed and predicting no change gives 1.03", "least_change_taken_as_resolved": "0.65 eV"}}, "failed": {"barrier for electrons": "an error in a change of 1.63 eV, against a bar of 0.50 and 1.60 for predicting no change"}}, "known_limit": "Against 12 measured cases on GaN and SiC, ten of this method's conduction edges were within about 0.8 eV, as often high as low. MgO's was about 3 eV too low, and that of an oxide of Al and Ti 1.5 eV too high. So a change in the barrier for electrons between insulators was no better than predicting none.", "caveats": ["By our own rule, a cell is partly crystallised if its cations' strongest Bragg peak is over half a perfect crystal's. Glassy ones have 0.15 to 0.4 of it, and some lie between.", "The hybrid's gaps of these glasses can miss those of real films by about 2 eV either way. Silica's is 9.9 eV against a measured 8.9 (Afanas'ev and Stesmans, 2000), and MgO's barriers on GaN are 2.3 eV for holes and 0.1 for electrons, against a measured 1.2 and 2.8 (Supardan and colleagues, 2019)."], "against_photoemission": "This very pair wasn't compared. In the check's HfO₂ on 4H-SiC, the insulator's conduction edge over the channel's valence edge is 0.23 eV above one group's measured value, and the barrier for holes is 0.57 eV above one group's measured value. This design may miss by another amount.", "quench_ps": 13.8, "partly_crystallised": false, "strongest_bragg_peak_of_the_cations": 0.26, "barriers_ev": {"electrons": 0.943, "holes": 2.011}, "r2scan_gap_at_one_k_point_ev": 2.932, "largest_force_left_ev_angstrom": 0.025, "structure_from_learned_potential": {"lattice_angstrom": [[9.228, 5.328, 0.0], [-9.228, 5.328, 0.0], [0.0, 0.0, 43.107]], "sites_fractional": [["Si", 0.0039, 0.501, 0.6357], ["Si", 0.17, 0.834, 0.6343], ["Si", 0.0047, 0.0026, 0.6353], ["Si", 0.17, 0.3317, 0.6354], ["Si", 0.3321, 0.6657, 0.6372], ["Si", 0.3352, 0.1622, 0.636], ["Si", 0.4993, 0.4965, 0.6361], ["Si", 0.6707, 0.842, 0.6384], ["Si", 0.5028, 0.0032, 0.6365], ["Si", 0.675, 0.339, 0.6375], ["Si", 0.8371, 0.671, 0.6363], ["Si", 0.8368, 0.1723, 0.634], ["C", 0.1678, 0.6663, 0.6207], ["C", 0.3368, 1.0, 0.6206], ["C", 0.1714, 0.1666, 0.6206], ["C", 0.336, 0.5011, 0.6217], ["C", 0.5017, 0.8348, 0.6229], ["C", 0.5037, 0.3321, 0.6223], ["C", 0.667, 0.6696, 0.6234], ["C", 0.8362, 0.0032, 0.6214], ["C", 0.6679, 0.1698, 0.6212], ["C", 0.8374, 0.5039, 0.6215], ["C", 0.0023, 0.8342, 0.6209], ["C", 0.0047, 0.3358, 0.6208], ["Si", 0.1666, 0.6663, 0.5772], ["Si", 0.3341, 0.0002, 0.5771], ["Si", 0.1676, 0.1666, 0.5772], ["Si", 0.3339, 0.5004, 0.5777], ["Si", 0.5003, 0.8334, 0.5782], ["Si", 0.5007, 0.3329, 0.5778], ["Si", 0.6663, 0.6674, 0.5782], ["Si", 0.8334, 0.0003, 0.5775], ["Si", 0.6662, 0.1673, 0.5774], ["Si", 0.8339, 0.5007, 0.5776], ["Si", 0.0001, 0.8331, 0.5773], ["Si", 0.001, 0.3339, 0.5771], ["C", 0.1667, 0.5, 0.5628], ["C", 0.3333, 0.8333, 0.5628], ["C", 0.1667, 1.0, 0.5628], ["C", 0.3333, 0.3333, 0.5628], ["C", 0.5, 0.6667, 0.5628], ["C", 0.5, 0.1667, 0.5628], ["C", 0.6667, 0.5, 0.5628], ["C", 0.8333, 0.8333, 0.5628], ["C", 0.6667, 1.0, 0.5628], ["C", 0.8333, 0.3333, 0.5628], ["C", 0.0, 0.6667, 0.5628], ["C", 0.0, 0.1667, 0.5628], ["Si", 0.1667, 0.5, 0.5189], ["Si", 0.3333, 0.8333, 0.5189], ["Si", 0.1667, 1.0, 0.5189], ["Si", 0.3333, 0.3333, 0.5189], ["Si", 0.5, 0.6667, 0.5189], ["Si", 0.5, 0.1667, 0.5189], ["Si", 0.6667, 0.5, 0.5189], ["Si", 0.8333, 0.8333, 0.5189], ["Si", 0.6667, 1.0, 0.5189], ["Si", 0.8333, 0.3333, 0.5189], ["Si", 0.0, 0.6667, 0.5189], ["Si", 0.0, 0.1667, 0.5189], ["C", 0.1667, 0.6667, 0.5043], ["C", 0.3333, 0.0, 0.5043], ["C", 0.1667, 0.1667, 0.5043], ["C", 0.3333, 0.5, 0.5043], ["C", 0.5, 0.8333, 0.5043], ["C", 0.5, 0.3333, 0.5043], ["C", 0.6667, 0.6667, 0.5043], ["C", 0.8333, 0.0, 0.5043], ["C", 0.6667, 0.1667, 0.5043], ["C", 0.8333, 0.5, 0.5043], ["C", 0.0, 0.8333, 0.5043], ["C", 0.0, 0.3333, 0.5043], ["Si", 0.1667, 0.6667, 0.4605], ["Si", 0.3333, 0.0, 0.4605], ["Si", 0.1667, 0.1667, 0.4605], ["Si", 0.3333, 0.5, 0.4605], ["Si", 0.5, 0.8333, 0.4605], ["Si", 0.5, 0.3333, 0.4605], ["Si", 0.6667, 0.6667, 0.4605], ["Si", 0.8333, 0.0, 0.4605], ["Si", 0.6667, 0.1667, 0.4605], ["Si", 0.8333, 0.5, 0.4605], ["Si", 0.0, 0.8333, 0.4605], ["Si", 0.0, 0.3333, 0.4605], ["C", 1.0, 0.5, 0.446], ["C", 0.1667, 0.8333, 0.446], ["C", 0.0, 0.0, 0.446], ["C", 0.1667, 0.3333, 0.446], ["C", 0.3333, 0.6667, 0.446], ["C", 0.3333, 0.1667, 0.446], ["C", 0.5, 0.5, 0.446], ["C", 0.6667, 0.8333, 0.446], ["C", 0.5, 1.0, 0.446], ["C", 0.6667, 0.3333, 0.446], ["C", 0.8333, 0.6667, 0.446], ["C", 0.8333, 0.1667, 0.446], ["Si", 1.0, 0.5, 0.4021], ["Si", 0.1667, 0.8333, 0.4021], ["Si", 0.0, 0.0, 0.4021], ["Si", 0.1667, 0.3333, 0.4021], ["Si", 0.3333, 0.6667, 0.4021], ["Si", 0.3333, 0.1667, 0.4021], ["Si", 0.5, 0.5, 0.4021], ["Si", 0.6667, 0.8333, 0.4021], ["Si", 0.5, 1.0, 0.4021], ["Si", 0.6667, 0.3333, 0.4021], ["Si", 0.8333, 0.6667, 0.4021], ["Si", 0.8333, 0.1667, 0.4021], ["C", 0.1667, 0.6667, 0.3875], ["C", 0.3333, 0.0, 0.3875], ["C", 0.1667, 0.1667, 0.3875], ["C", 0.3333, 0.5, 0.3875], ["C", 0.5, 0.8333, 0.3875], ["C", 0.5, 0.3333, 0.3875], ["C", 0.6667, 0.6667, 0.3875], ["C", 0.8333, 0.0, 0.3875], ["C", 0.6667, 0.1667, 0.3875], ["C", 0.8333, 0.5, 0.3875], ["C", 0.0, 0.8333, 0.3875], ["C", 0.0, 0.3333, 0.3875], ["H", 0.1667, 0.6667, 0.3626], ["H", 0.3333, 0.0, 0.3626], ["H", 0.1667, 0.1667, 0.3626], ["H", 0.3333, 0.5, 0.3626], ["H", 0.5, 0.8333, 0.3626], ["H", 0.5, 0.3333, 0.3626], ["H", 0.6667, 0.6667, 0.3626], ["H", 0.8333, 0.0, 0.3626], ["H", 0.6667, 0.1667, 0.3626], ["H", 0.8333, 0.5, 0.3626], ["H", 0.0, 0.8333, 0.3626], ["H", 0.0, 0.3333, 0.3626], ["Si", 0.0005, 0.5067, 0.9982], ["Si", 0.1693, 0.8382, 0.003], ["Si", 0.9996, 0.0028, 0.0005], ["Si", 0.1662, 0.3364, 0.9968], ["Si", 0.3297, 0.6666, 0.9993], ["Si", 0.336, 0.1713, 0.0006], ["Si", 0.4958, 0.5048, 0.0014], ["Si", 0.666, 0.8333, 0.0007], ["Si", 0.4997, 0.0007, 0.0021], ["Si", 0.6635, 0.3347, 0.9974], ["Si", 0.8309, 0.6673, 0.0003], ["Si", 0.8321, 0.1677, 0.9997], ["C", 0.1665, 0.6692, 0.015], ["C", 0.3349, 0.0048, 0.0159], ["C", 0.1668, 0.1709, 0.0136], ["C", 0.3273, 0.5, 0.0143], ["C", 0.498, 0.8313, 0.0147], ["C", 0.5006, 0.3381, 0.0141], ["C", 0.6658, 0.6681, 0.0154], ["C", 0.8327, 0.0011, 0.0146], ["C", 0.667, 0.1703, 0.0141], ["C", 0.8317, 0.5001, 0.0132], ["C", 0.9991, 0.8353, 0.0145], ["C", 0.0006, 0.3373, 0.0124], ["Si", 0.1667, 0.6666, 0.0586], ["Si", 0.3338, 0.0011, 0.0592], ["Si", 0.1667, 0.1682, 0.058], ["Si", 0.3314, 0.4995, 0.0582], ["Si", 0.4994, 0.8323, 0.0585], ["Si", 0.5006, 0.3342, 0.0582], ["Si", 0.6665, 0.6669, 0.0588], ["Si", 0.8332, 0.0002, 0.0584], ["Si", 0.6672, 0.1681, 0.0581], ["Si", 0.8328, 0.4994, 0.0577], ["Si", 0.9994, 0.8336, 0.0586], ["Si", 0.0006, 0.3344, 0.0574], ["C", 0.1667, 0.5, 0.0729], ["C", 0.3333, 0.8333, 0.0729], ["C", 0.1667, 1.0, 0.0729], ["C", 0.3333, 0.3333, 0.0729], ["C", 0.5, 0.6667, 0.0729], ["C", 0.5, 0.1667, 0.0729], ["C", 0.6667, 0.5, 0.0729], ["C", 0.8333, 0.8333, 0.0729], ["C", 0.6667, 1.0, 0.0729], ["C", 0.8333, 0.3333, 0.0729], ["C", 0.0, 0.6667, 0.0729], ["C", 0.0, 0.1667, 0.0729], ["Si", 0.1667, 0.5, 0.1168], ["Si", 0.3333, 0.8333, 0.1168], ["Si", 0.1667, 1.0, 0.1168], ["Si", 0.3333, 0.3333, 0.1168], ["Si", 0.5, 0.6667, 0.1168], ["Si", 0.5, 0.1667, 0.1168], ["Si", 0.6667, 0.5, 0.1168], ["Si", 0.8333, 0.8333, 0.1168], ["Si", 0.6667, 1.0, 0.1168], ["Si", 0.8333, 0.3333, 0.1168], ["Si", 0.0, 0.6667, 0.1168], ["Si", 0.0, 0.1667, 0.1168], ["C", 0.1667, 0.6667, 0.1315], ["C", 0.3333, 0.0, 0.1315], ["C", 0.1667, 0.1667, 0.1315], ["C", 0.3333, 0.5, 0.1315], ["C", 0.5, 0.8333, 0.1315], ["C", 0.5, 0.3333, 0.1315], ["C", 0.6667, 0.6667, 0.1315], ["C", 0.8333, 0.0, 0.1315], ["C", 0.6667, 0.1667, 0.1315], ["C", 0.8333, 0.5, 0.1315], ["C", 0.0, 0.8333, 0.1315], ["C", 0.0, 0.3333, 0.1315], ["Si", 0.1667, 0.6667, 0.1752], ["Si", 0.3333, 0.0, 0.1752], ["Si", 0.1667, 0.1667, 0.1752], ["Si", 0.3333, 0.5, 0.1752], ["Si", 0.5, 0.8333, 0.1752], ["Si", 0.5, 0.3333, 0.1752], ["Si", 0.6667, 0.6667, 0.1752], ["Si", 0.8333, 0.0, 0.1752], ["Si", 0.6667, 0.1667, 0.1752], ["Si", 0.8333, 0.5, 0.1752], ["Si", 0.0, 0.8333, 0.1752], ["Si", 0.0, 0.3333, 0.1752], ["C", 1.0, 0.5, 0.1897], ["C", 0.1667, 0.8333, 0.1897], ["C", 0.0, 0.0, 0.1897], ["C", 0.1667, 0.3333, 0.1897], ["C", 0.3333, 0.6667, 0.1897], ["C", 0.3333, 0.1667, 0.1897], ["C", 0.5, 0.5, 0.1897], ["C", 0.6667, 0.8333, 0.1897], ["C", 0.5, 1.0, 0.1897], ["C", 0.6667, 0.3333, 0.1897], ["C", 0.8333, 0.6667, 0.1897], ["C", 0.8333, 0.1667, 0.1897], ["Si", 1.0, 0.5, 0.2336], ["Si", 0.1667, 0.8333, 0.2336], ["Si", 0.0, 0.0, 0.2336], ["Si", 0.1667, 0.3333, 0.2336], ["Si", 0.3333, 0.6667, 0.2336], ["Si", 0.3333, 0.1667, 0.2336], ["Si", 0.5, 0.5, 0.2336], ["Si", 0.6667, 0.8333, 0.2336], ["Si", 0.5, 1.0, 0.2336], ["Si", 0.6667, 0.3333, 0.2336], ["Si", 0.8333, 0.6667, 0.2336], ["Si", 0.8333, 0.1667, 0.2336], ["C", 0.1667, 0.6667, 0.2483], ["C", 0.3333, 0.0, 0.2483], ["C", 0.1667, 0.1667, 0.2483], ["C", 0.3333, 0.5, 0.2483], ["C", 0.5, 0.8333, 0.2483], ["C", 0.5, 0.3333, 0.2483], ["C", 0.6667, 0.6667, 0.2483], ["C", 0.8333, 0.0, 0.2483], ["C", 0.6667, 0.1667, 0.2483], ["C", 0.8333, 0.5, 0.2483], ["C", 0.0, 0.8333, 0.2483], ["C", 0.0, 0.3333, 0.2483], ["H", 0.1667, 0.6667, 0.2731], ["H", 0.3333, 0.0, 0.2731], ["H", 0.1667, 0.1667, 0.2731], ["H", 0.3333, 0.5, 0.2731], ["H", 0.5, 0.8333, 0.2731], ["H", 0.5, 0.3333, 0.2731], ["H", 0.6667, 0.6667, 0.2731], ["H", 0.8333, 0.0, 0.2731], ["H", 0.6667, 0.1667, 0.2731], ["H", 0.8333, 0.5, 0.2731], ["H", 0.0, 0.8333, 0.2731], ["H", 0.0, 0.3333, 0.2731], ["O", 0.0116, 0.0133, 0.9617], ["O", 0.614, 0.113, 0.8416], ["Hf", 0.0964, 0.4085, 0.86], ["O", 0.3231, 0.1656, 0.7365], ["O", 0.8978, 0.3732, 0.8462], ["O", 0.5154, 0.4476, 0.9142], ["Hf", 0.397, 0.8384, 0.7577], ["O", 0.7934, 0.7326, 0.8969], ["Hf", 0.6653, 0.6522, 0.9341], ["O", 0.4659, 0.4474, 0.7324], ["O", 0.4916, 0.4688, 0.6748], ["O", 0.2008, 0.5764, 0.9004], ["O", 0.9158, 0.5855, 0.7995], ["Hf", 0.8924, 0.8689, 0.7079], ["O", 0.9749, 0.2934, 0.898], ["O", 0.0072, 0.9974, 0.6724], ["O", 0.3099, 0.6574, 0.6744], ["O", 0.69, 0.3573, 0.8809], ["O", 0.2679, 0.8784, 0.8535], ["O", 0.5107, 0.7006, 0.9148], ["O", 0.1686, 0.338, 0.9568], ["O", 0.1783, 0.6138, 0.8408], ["O", 0.649, 0.3303, 0.9595], ["Hf", 0.192, 0.9962, 0.7665], ["Hf", 0.5003, 0.292, 0.7643], ["O", 0.3062, 0.8886, 0.7215], ["O", 0.3545, 0.2051, 0.8455], ["O", 0.3712, 0.8458, 0.9105], ["O", 0.2122, 0.8127, 0.7808], ["O", 0.1135, 0.951, 0.814], ["Hf", 0.5704, 0.9235, 0.9313], ["O", 0.186, 0.3326, 0.7345], ["O", 0.5121, 0.7116, 0.7628], ["Hf", 0.3448, 0.4982, 0.9239], ["O", 0.8577, 0.0279, 0.725], ["O", 0.4992, 0.9922, 0.9648], ["O", 0.6879, 0.3262, 0.7947], ["O", 0.3813, 0.3521, 0.7885], ["O", 0.3334, 0.1443, 0.6748], ["Be", 0.8549, 0.346, 0.6891], ["O", 0.0005, 0.4928, 0.6743], ["O", 0.3502, 0.1004, 0.9043], ["O", 0.9877, 0.9347, 0.8635], ["O", 0.0167, 0.5369, 0.9605], ["Hf", 0.7602, 0.1967, 0.8742], ["Hf", 0.099, 0.7423, 0.8207], ["Hf", 0.636, 0.1087, 0.7974], ["Hf", 0.3401, 0.5029, 0.7617], ["O", 0.8441, 0.2761, 0.725], ["O", 0.6854, 0.875, 0.6766], ["O", 0.7806, 0.8492, 0.82], ["O", 0.8343, 0.1174, 0.7903], ["O", 0.3098, 0.448, 0.8762], ["Be", 0.3367, 0.9776, 0.6892], ["O", 0.8318, 0.6791, 0.6747], ["O", 0.0289, 0.4022, 0.7733], ["O", 0.8296, 0.1945, 0.6717], ["O", 0.3732, 0.5617, 0.8102], ["Hf", 0.3859, 0.3975, 0.8359], ["O", 0.8377, 0.1576, 0.9621], ["O", 0.9842, 0.5986, 0.7286], ["O", 0.6632, 0.8276, 0.9622], ["O", 0.5482, 0.7904, 0.8559], ["O", 0.6831, 0.4021, 0.7384], ["Hf", 0.7704, 0.8781, 0.869], ["O", 0.3142, 0.659, 0.9605], ["Hf", 0.9739, 0.0593, 0.8173], ["O", 0.1882, 0.8408, 0.6723], ["O", 0.088, 0.8192, 0.9078], ["Hf", 0.3476, 0.7508, 0.8693], ["Hf", 0.1635, 0.6928, 0.9336], ["O", 0.8176, 0.6678, 0.9626], ["Hf", 0.6684, 0.524, 0.7048], ["O", 0.4851, 0.5248, 0.9641], ["Be", 0.9507, 0.7703, 0.8833], ["Hf", 0.9786, 0.2158, 0.7522], ["Hf", 0.2155, 0.0313, 0.8654], ["Hf", 0.7709, 0.4754, 0.8381], ["O", 0.7329, 0.6967, 0.7282], ["O", 0.2691, 0.6328, 0.7396], ["O", 0.6041, 0.5176, 0.8344], ["Hf", 0.5499, 0.2708, 0.9179], ["O", 0.117, 0.1165, 0.907], ["O", 0.8491, 0.0821, 0.8528], ["O", 0.1793, 0.8496, 0.9646], ["O", 0.5004, 0.0109, 0.6754], ["O", 0.7759, 0.9912, 0.9089], ["Hf", 0.1818, 0.0129, 0.9359], ["Hf", 0.8843, 0.4577, 0.7607], ["O", 0.0459, 0.8935, 0.7356], ["O", 0.9348, 0.6618, 0.8562], ["Hf", 0.166, 0.6736, 0.7036], ["O", 0.5007, 0.8869, 0.8017], ["O", 0.7058, 0.3616, 0.6758], ["Hf", 0.6959, 0.0434, 0.7041], ["O", 0.4358, 0.0884, 0.7794], ["O", 0.126, 0.2692, 0.8336], ["O", 0.6229, 0.1204, 0.911], ["Hf", 0.9725, 0.1555, 0.9297], ["O", 0.5906, 0.0085, 0.7439], ["Hf", 0.3077, 0.2969, 0.7023], ["O", 0.3383, 0.167, 0.9626], ["O", 0.1794, 0.3212, 0.6726], ["O", 0.07, 0.1062, 0.7751], ["Hf", 0.5694, 0.7475, 0.8079]]}, "structure_after_r2scan": {"lattice_angstrom": [[9.228, 5.328, 0.0], [-9.228, 5.328, 0.0], [0.0, 0.0, 43.107]], "sites_fractional": [["Si", 0.0015, 0.4981, 0.6355], ["Si", 0.168, 0.8315, 0.6343], ["Si", 0.0032, 0.0005, 0.6353], ["Si", 0.1686, 0.3299, 0.6353], ["Si", 0.3305, 0.6634, 0.6369], ["Si", 0.3335, 0.1609, 0.6356], ["Si", 0.4976, 0.4946, 0.6361], ["Si", 0.6688, 0.8389, 0.6378], ["Si", 0.5006, 0.0004, 0.6362], ["Si", 0.6729, 0.3363, 0.6372], ["Si", 0.8348, 0.6683, 0.636], ["Si", 0.835, 0.1693, 0.6339], ["C", 0.166, 0.6643, 0.6208], ["C", 0.3348, 0.9979, 0.6206], ["C", 0.1694, 0.1648, 0.6205], ["C", 0.3346, 0.4993, 0.6216], ["C", 0.4999, 0.8326, 0.6227], ["C", 0.5023, 0.3306, 0.6221], ["C", 0.6654, 0.6673, 0.6232], ["C", 0.835, 0.0012, 0.6214], ["C", 0.6662, 0.1673, 0.6212], ["C", 0.8357, 0.5018, 0.6215], ["C", 0.0009, 0.8322, 0.6211], ["C", 0.0029, 0.3333, 0.6208], ["Si", 0.1662, 0.6658, 0.5773], ["Si", 0.3338, 0.9998, 0.5771], ["Si", 0.1672, 0.1662, 0.5772], ["Si", 0.3337, 0.5001, 0.5777], ["Si", 0.5, 0.833, 0.5781], ["Si", 0.5006, 0.3325, 0.5778], ["Si", 0.6659, 0.667, 0.5782], ["Si", 0.8334, 0.0001, 0.5775], ["Si", 0.6658, 0.1668, 0.5774], ["Si", 0.8337, 0.5004, 0.5776], ["Si", 0.0, 0.8327, 0.5773], ["Si", 0.0008, 0.3334, 0.5772], ["C", 0.1667, 0.5, 0.5628], ["C", 0.3333, 0.8333, 0.5628], ["C", 0.1667, 1.0, 0.5628], ["C", 0.3333, 0.3333, 0.5628], ["C", 0.5, 0.6667, 0.5628], ["C", 0.5, 0.1667, 0.5628], ["C", 0.6667, 0.5, 0.5628], ["C", 0.8333, 0.8333, 0.5628], ["C", 0.6667, 1.0, 0.5628], ["C", 0.8333, 0.3333, 0.5628], ["C", 0.0, 0.6667, 0.5628], ["C", 0.0, 0.1667, 0.5628], ["Si", 0.1667, 0.5, 0.5189], ["Si", 0.3333, 0.8333, 0.5189], ["Si", 0.1667, 1.0, 0.5189], ["Si", 0.3333, 0.3333, 0.5189], ["Si", 0.5, 0.6667, 0.5189], ["Si", 0.5, 0.1667, 0.5189], ["Si", 0.6667, 0.5, 0.5189], ["Si", 0.8333, 0.8333, 0.5189], ["Si", 0.6667, 1.0, 0.5189], ["Si", 0.8333, 0.3333, 0.5189], ["Si", 0.0, 0.6667, 0.5189], ["Si", 0.0, 0.1667, 0.5189], ["C", 0.1667, 0.6667, 0.5043], ["C", 0.3333, 0.0, 0.5043], ["C", 0.1667, 0.1667, 0.5043], ["C", 0.3333, 0.5, 0.5043], ["C", 0.5, 0.8333, 0.5043], ["C", 0.5, 0.3333, 0.5043], ["C", 0.6667, 0.6667, 0.5043], ["C", 0.8333, 0.0, 0.5043], ["C", 0.6667, 0.1667, 0.5043], ["C", 0.8333, 0.5, 0.5043], ["C", 0.0, 0.8333, 0.5043], ["C", 0.0, 0.3333, 0.5043], ["Si", 0.1667, 0.6667, 0.4605], ["Si", 0.3333, 0.0, 0.4605], ["Si", 0.1667, 0.1667, 0.4605], ["Si", 0.3333, 0.5, 0.4605], ["Si", 0.5, 0.8333, 0.4605], ["Si", 0.5, 0.3333, 0.4605], ["Si", 0.6667, 0.6667, 0.4605], ["Si", 0.8333, 0.0, 0.4605], ["Si", 0.6667, 0.1667, 0.4605], ["Si", 0.8333, 0.5, 0.4605], ["Si", 0.0, 0.8333, 0.4605], ["Si", 0.0, 0.3333, 0.4605], ["C", 1.0, 0.5, 0.446], ["C", 0.1667, 0.8333, 0.446], ["C", 0.0, 0.0, 0.446], ["C", 0.1667, 0.3333, 0.446], ["C", 0.3333, 0.6667, 0.446], ["C", 0.3333, 0.1667, 0.446], ["C", 0.5, 0.5, 0.446], ["C", 0.6667, 0.8333, 0.446], ["C", 0.5, 1.0, 0.446], ["C", 0.6667, 0.3333, 0.446], ["C", 0.8333, 0.6667, 0.446], ["C", 0.8333, 0.1667, 0.446], ["Si", 1.0, 0.5, 0.4021], ["Si", 0.1667, 0.8333, 0.4021], ["Si", 0.0, 0.0, 0.4021], ["Si", 0.1667, 0.3333, 0.4021], ["Si", 0.3333, 0.6667, 0.4021], ["Si", 0.3333, 0.1667, 0.4021], ["Si", 0.5, 0.5, 0.4021], ["Si", 0.6667, 0.8333, 0.4021], ["Si", 0.5, 1.0, 0.4021], ["Si", 0.6667, 0.3333, 0.4021], ["Si", 0.8333, 0.6667, 0.4021], ["Si", 0.8333, 0.1667, 0.4021], ["C", 0.1667, 0.6667, 0.3875], ["C", 0.3333, 0.0, 0.3875], ["C", 0.1667, 0.1667, 0.3875], ["C", 0.3333, 0.5, 0.3875], ["C", 0.5, 0.8333, 0.3875], ["C", 0.5, 0.3333, 0.3875], ["C", 0.6667, 0.6667, 0.3875], ["C", 0.8333, 0.0, 0.3875], ["C", 0.6667, 0.1667, 0.3875], ["C", 0.8333, 0.5, 0.3875], ["C", 0.0, 0.8333, 0.3875], ["C", 0.0, 0.3333, 0.3875], ["H", 0.1667, 0.6667, 0.3626], ["H", 0.3333, 0.0, 0.3626], ["H", 0.1667, 0.1667, 0.3626], ["H", 0.3333, 0.5, 0.3626], ["H", 0.5, 0.8333, 0.3626], ["H", 0.5, 0.3333, 0.3626], ["H", 0.6667, 0.6667, 0.3626], ["H", 0.8333, 0.0, 0.3626], ["H", 0.6667, 0.1667, 0.3626], ["H", 0.8333, 0.5, 0.3626], ["H", 0.0, 0.8333, 0.3626], ["H", 0.0, 0.3333, 0.3626], ["Si", 0.999, 0.5035, 0.9983], ["Si", 0.1681, 0.8351, 0.0027], ["Si", 0.9991, 0.0004, 0.0006], ["Si", 0.1653, 0.3336, 0.9967], ["Si", 0.3291, 0.665, 0.9994], ["Si", 0.3348, 0.1681, 0.0005], ["Si", 0.4946, 0.5016, 0.0013], ["Si", 0.665, 0.8309, 0.0006], ["Si", 0.4989, 0.9983, 0.0018], ["Si", 0.6626, 0.3322, 0.9974], ["Si", 0.8301, 0.665, 0.0002], ["Si", 0.8313, 0.1652, 0.9995], ["C", 0.1654, 0.6669, 0.0149], ["C", 0.334, 0.002, 0.0157], ["C", 0.1663, 0.1686, 0.0136], ["C", 0.3269, 0.4982, 0.0142], ["C", 0.4977, 0.8299, 0.0148], ["C", 0.4994, 0.3355, 0.014], ["C", 0.6647, 0.6657, 0.0153], ["C", 0.832, 0.9989, 0.0145], ["C", 0.6662, 0.168, 0.0139], ["C", 0.8308, 0.498, 0.0132], ["C", 0.9984, 0.8331, 0.0145], ["C", 0.9996, 0.3348, 0.0123], ["Si", 0.1665, 0.6662, 0.0585], ["Si", 0.3336, 0.0006, 0.059], ["Si", 0.1667, 0.1678, 0.0579], ["Si", 0.3312, 0.4992, 0.0582], ["Si", 0.4993, 0.832, 0.0585], ["Si", 0.5003, 0.3337, 0.0581], ["Si", 0.6663, 0.6664, 0.0587], ["Si", 0.833, 0.9996, 0.0583], ["Si", 0.667, 0.1676, 0.058], ["Si", 0.8326, 0.4989, 0.0576], ["Si", 0.9993, 0.8331, 0.0585], ["Si", 0.0004, 0.3339, 0.0573], ["C", 0.1667, 0.5, 0.0729], ["C", 0.3333, 0.8333, 0.0729], ["C", 0.1667, 1.0, 0.0729], ["C", 0.3333, 0.3333, 0.0729], ["C", 0.5, 0.6667, 0.0729], ["C", 0.5, 0.1667, 0.0729], ["C", 0.6667, 0.5, 0.0729], ["C", 0.8333, 0.8333, 0.0729], ["C", 0.6667, 1.0, 0.0729], ["C", 0.8333, 0.3333, 0.0729], ["C", 0.0, 0.6667, 0.0729], ["C", 0.0, 0.1667, 0.0729], ["Si", 0.1667, 0.5, 0.1168], ["Si", 0.3333, 0.8333, 0.1168], ["Si", 0.1667, 1.0, 0.1168], ["Si", 0.3333, 0.3333, 0.1168], ["Si", 0.5, 0.6667, 0.1168], ["Si", 0.5, 0.1667, 0.1168], ["Si", 0.6667, 0.5, 0.1168], ["Si", 0.8333, 0.8333, 0.1168], ["Si", 0.6667, 1.0, 0.1168], ["Si", 0.8333, 0.3333, 0.1168], ["Si", 0.0, 0.6667, 0.1168], ["Si", 0.0, 0.1667, 0.1168], ["C", 0.1667, 0.6667, 0.1315], ["C", 0.3333, 0.0, 0.1315], ["C", 0.1667, 0.1667, 0.1315], ["C", 0.3333, 0.5, 0.1315], ["C", 0.5, 0.8333, 0.1315], ["C", 0.5, 0.3333, 0.1315], ["C", 0.6667, 0.6667, 0.1315], ["C", 0.8333, 0.0, 0.1315], ["C", 0.6667, 0.1667, 0.1315], ["C", 0.8333, 0.5, 0.1315], ["C", 0.0, 0.8333, 0.1315], ["C", 0.0, 0.3333, 0.1315], ["Si", 0.1667, 0.6667, 0.1752], ["Si", 0.3333, 0.0, 0.1752], ["Si", 0.1667, 0.1667, 0.1752], ["Si", 0.3333, 0.5, 0.1752], ["Si", 0.5, 0.8333, 0.1752], ["Si", 0.5, 0.3333, 0.1752], ["Si", 0.6667, 0.6667, 0.1752], ["Si", 0.8333, 0.0, 0.1752], ["Si", 0.6667, 0.1667, 0.1752], ["Si", 0.8333, 0.5, 0.1752], ["Si", 0.0, 0.8333, 0.1752], ["Si", 0.0, 0.3333, 0.1752], ["C", 1.0, 0.5, 0.1897], ["C", 0.1667, 0.8333, 0.1897], ["C", 0.0, 0.0, 0.1897], ["C", 0.1667, 0.3333, 0.1897], ["C", 0.3333, 0.6667, 0.1897], ["C", 0.3333, 0.1667, 0.1897], ["C", 0.5, 0.5, 0.1897], ["C", 0.6667, 0.8333, 0.1897], ["C", 0.5, 1.0, 0.1897], ["C", 0.6667, 0.3333, 0.1897], ["C", 0.8333, 0.6667, 0.1897], ["C", 0.8333, 0.1667, 0.1897], ["Si", 1.0, 0.5, 0.2336], ["Si", 0.1667, 0.8333, 0.2336], ["Si", 0.0, 0.0, 0.2336], ["Si", 0.1667, 0.3333, 0.2336], ["Si", 0.3333, 0.6667, 0.2336], ["Si", 0.3333, 0.1667, 0.2336], ["Si", 0.5, 0.5, 0.2336], ["Si", 0.6667, 0.8333, 0.2336], ["Si", 0.5, 1.0, 0.2336], ["Si", 0.6667, 0.3333, 0.2336], ["Si", 0.8333, 0.6667, 0.2336], ["Si", 0.8333, 0.1667, 0.2336], ["C", 0.1667, 0.6667, 0.2483], ["C", 0.3333, 0.0, 0.2483], ["C", 0.1667, 0.1667, 0.2483], ["C", 0.3333, 0.5, 0.2483], ["C", 0.5, 0.8333, 0.2483], ["C", 0.5, 0.3333, 0.2483], ["C", 0.6667, 0.6667, 0.2483], ["C", 0.8333, 0.0, 0.2483], ["C", 0.6667, 0.1667, 0.2483], ["C", 0.8333, 0.5, 0.2483], ["C", 0.0, 0.8333, 0.2483], ["C", 0.0, 0.3333, 0.2483], ["H", 0.1667, 0.6667, 0.2731], ["H", 0.3333, 0.0, 0.2731], ["H", 0.1667, 0.1667, 0.2731], ["H", 0.3333, 0.5, 0.2731], ["H", 0.5, 0.8333, 0.2731], ["H", 0.5, 0.3333, 0.2731], ["H", 0.6667, 0.6667, 0.2731], ["H", 0.8333, 0.0, 0.2731], ["H", 0.6667, 0.1667, 0.2731], ["H", 0.8333, 0.5, 0.2731], ["H", 0.0, 0.8333, 0.2731], ["H", 0.0, 0.3333, 0.2731], ["O", 0.0108, 0.0089, 0.9618], ["O", 0.6083, 0.0976, 0.8416], ["Hf", 0.0911, 0.3967, 0.8597], ["O", 0.3179, 0.1543, 0.7362], ["O", 0.8918, 0.3604, 0.8461], ["O", 0.5115, 0.4371, 0.914], ["Hf", 0.3916, 0.8245, 0.7577], ["O", 0.7889, 0.7213, 0.8969], ["Hf", 0.6627, 0.6438, 0.9343], ["O", 0.46, 0.4366, 0.7323], ["O", 0.4899, 0.4677, 0.6746], ["O", 0.1964, 0.5674, 0.8999], ["O", 0.9093, 0.5721, 0.7994], ["Hf", 0.8883, 0.8607, 0.7072], ["O", 0.9703, 0.2813, 0.8974], ["O", 0.005, 0.9943, 0.6726], ["O", 0.3089, 0.6549, 0.6742], ["O", 0.6835, 0.3444, 0.8807], ["O", 0.2603, 0.8672, 0.853], ["O", 0.5065, 0.6892, 0.9149], ["O", 0.1675, 0.333, 0.9568], ["O", 0.1732, 0.6024, 0.8402], ["O", 0.6488, 0.327, 0.9594], ["Hf", 0.1864, 0.9842, 0.7659], ["Hf", 0.4946, 0.279, 0.764], ["O", 0.3039, 0.878, 0.7216], ["O", 0.3465, 0.1888, 0.8446], ["O", 0.3676, 0.8364, 0.9101], ["O", 0.2072, 0.8004, 0.7806], ["O", 0.1034, 0.9349, 0.8134], ["Hf", 0.5646, 0.913, 0.9314], ["O", 0.1783, 0.3171, 0.7346], ["O", 0.5048, 0.694, 0.7632], ["Hf", 0.3421, 0.4867, 0.9234], ["O", 0.8527, 0.0185, 0.7244], ["O", 0.4963, 0.9865, 0.9645], ["O", 0.6811, 0.3113, 0.7946], ["O", 0.3762, 0.3381, 0.7883], ["O", 0.3313, 0.1437, 0.6742], ["Be", 0.8499, 0.3385, 0.689], ["O", 0.9967, 0.4869, 0.6742], ["O", 0.347, 0.0933, 0.9042], ["O", 0.9808, 0.9215, 0.8632], ["O", 0.0147, 0.5298, 0.9604], ["Hf", 0.7554, 0.1848, 0.874], ["Hf", 0.092, 0.7302, 0.8202], ["Hf", 0.6283, 0.0941, 0.7974], ["Hf", 0.3311, 0.4875, 0.7619], ["O", 0.8369, 0.2663, 0.7251], ["O", 0.6824, 0.8687, 0.6761], ["O", 0.7728, 0.8341, 0.8202], ["O", 0.8265, 0.1028, 0.7902], ["O", 0.302, 0.431, 0.8764], ["Be", 0.3339, 0.9636, 0.6894], ["O", 0.8282, 0.6737, 0.6746], ["O", 0.0231, 0.389, 0.7733], ["O", 0.8264, 0.1885, 0.6717], ["O", 0.3637, 0.5451, 0.8104], ["Hf", 0.3786, 0.3819, 0.8358], ["O", 0.8364, 0.1531, 0.9619], ["O", 0.9802, 0.5873, 0.7288], ["O", 0.6603, 0.8216, 0.9621], ["O", 0.54, 0.7761, 0.8558], ["O", 0.6781, 0.3951, 0.7387], ["Hf", 0.7619, 0.8639, 0.8689], ["O", 0.3141, 0.6589, 0.9606], ["Hf", 0.9667, 0.0439, 0.8173], ["O", 0.1857, 0.8355, 0.6725], ["O", 0.086, 0.813, 0.9072], ["Hf", 0.3409, 0.7422, 0.8687], ["Hf", 0.1609, 0.6839, 0.9335], ["O", 0.8171, 0.6645, 0.9625], ["Hf", 0.6637, 0.5171, 0.7048], ["O", 0.4831, 0.5175, 0.9638], ["Be", 0.9459, 0.7611, 0.883], ["Hf", 0.9714, 0.2015, 0.7525], ["Hf", 0.2084, 0.0189, 0.8659], ["Hf", 0.7663, 0.4639, 0.8381], ["O", 0.7298, 0.6898, 0.7282], ["O", 0.2632, 0.6198, 0.7391], ["O", 0.5969, 0.5034, 0.8341], ["Hf", 0.5465, 0.2599, 0.9181], ["O", 0.1112, 0.1049, 0.9066], ["O", 0.8423, 0.0676, 0.8528], ["O", 0.1764, 0.8426, 0.9642], ["O", 0.4968, 0.0048, 0.6752], ["O", 0.7707, 0.9803, 0.9089], ["Hf", 0.1792, 0.0057, 0.936], ["Hf", 0.8788, 0.4453, 0.7604], ["O", 0.0428, 0.8839, 0.7345], ["O", 0.9285, 0.6498, 0.8561], ["Hf", 0.1624, 0.6637, 0.7032], ["O", 0.4941, 0.8716, 0.8016], ["O", 0.7027, 0.3562, 0.6757], ["Hf", 0.6908, 0.035, 0.7037], ["O", 0.4305, 0.0746, 0.7787], ["O", 0.1191, 0.2552, 0.8334], ["O", 0.6193, 0.1107, 0.9111], ["Hf", 0.9665, 0.1443, 0.9296], ["O", 0.5859, 0.9933, 0.7437], ["Hf", 0.3029, 0.2891, 0.7018], ["O", 0.3359, 0.161, 0.9624], ["O", 0.1783, 0.32, 0.6726], ["O", 0.0627, 0.0921, 0.775], ["Hf", 0.5615, 0.7303, 0.808]]}, "definitions": "The barrier for holes is the channel's valence edge less the insulator's, and that for electrons is the insulator's conduction edge less the channel's. By our own rule, the glass's valence edge passes over one filled level for every 20 anions, which in oxides usually puts it 0.2 to 0.7 eV under the highest, and with nitrogen can put it further. Its conduction edge passes over up to as many empty levels that are spread over fewer than ten atoms.", "run_times": ["r²SCAN and HSE06 on the channel's crystal (8 atoms): 8 s on 16 vCPUs (Intel Xeon).", "melt, quench and vibrations of the glass with PET-MAD, 6 runs (104 atoms): 2,281 to 2,843 s each on 4 vCPUs (AMD EPYC).", "r²SCAN relaxation of the glass in the DFT code, 6 runs (104 atoms): 133 to 531 s each on 16 vCPUs (AMD EPYC).", "levels of the glass in the DFT code, once with HSE06 and twice with dielectric-dependent PBE0, 6 runs (104 atoms): 481 to 760 s each on 16 vCPUs (AMD EPYC).", "melt and quench of the insulator on the channel with PET-MAD, 10 runs (273 atoms): 1,075 to 2,692 s each on 16 vCPUs (AMD EPYC).", "r²SCAN relaxation of the stack in the DFT code, 10 runs (369 atoms): 225 to 650 s each on 16 vCPUs (AMD EPYC, Intel Xeon)."]}